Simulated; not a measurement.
{"formula": "Mg3PN", "space_group": "P4/mbm", "property": "relaxed structure and formation energy", "method": {"name": "r²SCAN", "program": "dft", "known_error": "On compounds other than oxides and halides in our tests, it missed measured formation enthalpies by 0.06 eV per atom and volumes by 1.6% on average. Its competing phases and elements may have used any of our builds. Put on one zero, their energies agreed within 0.13 meV per atom in nine of ten, but about one magnetic run in fifty ended in another state."}, "notes": ["A learned potential took the relaxation's first steps, and DFT finished it. No distortion of lower symmetry was looked for, except any that an order of spins or orbitals brings, so the crystal may be unstable against one.", "The hull is built from a list of measured and predicted phases of these elements, in the same method. Most of those were relaxed by a learned potential and then loosely by DFT, which in a few left the potential's cell as it was.", "A label such as Mg1 counts that element's sites, in the structure's order.", "The formation energy is relative to hcp Mg, black P (measured enthalpies usually start from red P or else from white P, which lies higher) and N₂ molecules.", "The gap in r²SCAN is typically 20 to 30% too narrow, by our tests."], "values": {"formation_energy_eV_per_atom": -0.889, "energy_above_hull_meV_per_atom": 0, "cohesive_energy_eV_per_atom": 3.55, "band_gap_eV": 1.97, "gap_is_direct": true, "least_direct_gap_eV": 1.97, "density_g_per_cm3": 2.73, "volume_Å3_per_atom": 14.36, "magnetic_order": "none", "dimensions_of_bonding": 3, "is_polar": false, "nearest_neighbours_Å": {"Mg–N": 2.09, "Mg–P": 2.7}, "neighbours": {"Mg1": "2 N at 2.09 Å (180° apart) and 4 P at 2.93 Å [MgN₂P₄ octahedron, uneven bonds]", "Mg2": "2 N at 2.10 Å (160° apart), 4 P (2 at 2.70 and 2 at 3.21 Å) and 8 Mg at 2.97 Å [MgN₂P₄ octahedron, uneven bonds, angles 81 to 102°]", "P": "12 Mg (4 at 2.70, 4 at 2.93 and 4 at 3.21 Å)", "N": "6 Mg (2 at 2.09 and 4 at 2.10 Å)"}, "lowest_mixture_of_other_formulas": [{"formula": "Mg3N2", "space_group": "Ia-3", "share_of_atoms": 0.5, "formation_energy_eV_per_atom": -0.922, "structure_is_from": "the Materials Project"}, {"formula": "Mg3P2", "space_group": "Ia-3", "share_of_atoms": 0.5, "formation_energy_eV_per_atom": -0.824, "structure_is_from": "the Materials Project"}], "energy_above_that_mixture_meV_per_atom": -16}, "structure": {"cell": {"a": 5.858, "c": 4.184}, "sites": [["Mg", "2a", 0, 0, 0], ["Mg", "4h", 0.2059, 0.7059, 0.5], ["P", "2d", 0, 0.5, 0], ["N", "2b", 0, 0, 0.5]], "relaxed_in": "r²SCAN", "before_relaxation": {"source": "a calculated one from the Open Quantum Materials Database", "space_group": "P4/mbm", "cell": {"a": 5.867, "c": 4.198}, "sites": [["Mg", "2a", 0, 0, 0], ["Mg", "4h", 0.2032, 0.7032, 0.5], ["P", "2d", 0, 0.5, 0], ["N", "2b", 0, 0, 0.5]]}}, "notes_on_the_results": {"notes": ["Through its 4 P and 2 N, each Mg shares faces with 8 Mg, edges with 4 Mg, and corners with 22 Mg (Mg–N/P–Mg 117 to 180°).", "Another structure of this formula, one built by analogy with a form of Ca₃AsN, in space group Pnma, lies 4 meV per atom below the crystal, which counts as a tie, and has nearly the same volume.", "The relaxed crystal is itself among the listed phases, one from OQMD.", "No moments survive from a start with parallel spins.", "The band gap is direct, at Γ."]}, "run_times": {"relaxation_and_ground_state": ["The learned potential PET-MAD, first guess at the structure, which DFT may not use (10 atoms): 9 s on 4 vCPUs (Intel Xeon).", "r²SCAN single point, 2 runs (10 atoms): 5 s (72 k-points, spin-polarised) and 9 s (300 k-points) on 4 vCPUs.", "r²SCAN relaxation (10 atoms, 72 k-points, 4 steps): 8 s on 4 vCPUs (AMD EPYC).", "r²SCAN single point with band energies, 2 runs (10 atoms, 72 k-points): 7 s (bands at 3 k-points) and 10 s (bands at 66 k-points) on 4 vCPUs (AMD EPYC).", "Together these used 3.2 vCPU-minutes."]}}